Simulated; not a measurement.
{"formula": "Y3Ru4Al12", "space_group": "P6_3/mmc", "property": "relaxed structure and formation energy", "method": {"name": "r²SCAN", "program": "dft", "known_error": "On alloys and other crystals with few anions or none in our tests, it missed measured formation enthalpies by 0.05 eV per atom and volumes by 1.5% on average. Its competing phases and elements may have used one too. Put on one zero, their energies agreed within 0.13 meV per atom in nine of ten, but about one magnetic run in fifty ended in another state."}, "notes": ["A learned potential took the relaxation's first steps, and DFT finished it. No distortion of lower symmetry was looked for, except any that an order of spins or orbitals brings, so the crystal may be unstable against one.", "The hull is built from a list of measured and predicted phases of these elements, in the same method. Most of those were relaxed by a learned potential and then loosely by DFT, which in a few left the potential's cell as it was.", "In our tests the cohesive energies of 22 transition metals missed by 0.4 eV per atom on average, and a compound carries its elements' errors in proportion.", "The states at the Fermi level are averaged over about 0.1 eV.", "A label such as Ru1 counts that element's sites, in the structure's order.", "The formation energy is relative to hcp Y (ferromagnetic in r²SCAN, unlike the real metal; the moments lower it by about 40 meV per atom), hcp Ru and fcc Al.", "Our list of phases has no other structure of this formula, so none was compared."], "caution": "Some of these results are doubtful; see the notes after them.", "values": {"formation_energy_eV_per_atom": -0.72, "energy_above_hull_meV_per_atom": 0, "cohesive_energy_eV_per_atom": 4.96, "band_gap_eV": 0.0, "states_at_fermi_level_per_eV_per_atom": 0.39, "unenhanced_sommerfeld_coefficient_mJ_per_K2_per_mol_of_atoms": 0.92, "density_g_per_cm3": 5.21, "volume_Å3_per_atom": 16.69, "magnetic_order": "ferromagnetic", "kind_of_order_is_decided_in_this_method": true, "net_moment_μB_per_formula_unit": 0.74, "dimensions_of_bonding": 3, "is_polar": false, "nearest_neighbours_Å": {"Ru–Al": 2.38, "Y–Al": 2.94}, "neighbours": {"Y": "11 Al at 2.94 to 3.19 Å, 4 Ru at 3.35 Å and 2 Y at 3.69 Å", "Ru1": "8 Al (2 at 2.38 and 6 at 2.57 Å) [cube]", "Ru2": "8 Al (2 at 2.53, 2 at 2.55 and 4 at 2.67 Å) and 4 Y at 3.35 Å [icosahedron]", "Al1": "2 Ru at 2.38 Å (180° apart), 3 Y at 2.94 Å and 6 Al at 2.97 Å", "Al2": "3 Ru at 2.53 Å, 6 Al (3 at 2.72 and 3 at 2.93 Å) and 3 Y at 3.13 Å [icosahedron]", "Al3": "2 Ru at 2.55 Å, 8 Al (2 at 2.78, 4 at 2.81 and 2 at 2.93 Å) and 2 Y at 3.02 Å [icosahedron]", "Al4": "3 Ru (1 at 2.57 and 2 at 2.67 Å), 7 Al at 2.72 to 3.30 Å and 3 Y (1 at 3.14 and 2 at 3.19 Å)"}, "lowest_mixture_of_other_formulas": [{"formula": "RuAl2", "space_group": "Fddd", "share_of_atoms": 0.526, "formation_energy_eV_per_atom": -0.769, "structure_is_from": "the Materials Project"}, {"formula": "YAl2", "space_group": "Fd-3m", "share_of_atoms": 0.263, "formation_energy_eV_per_atom": -0.581, "structure_is_from": "the Materials Project"}, {"formula": "Y2RuAl3", "space_group": "P6_3/mmc", "share_of_atoms": 0.21, "formation_energy_eV_per_atom": -0.673, "structure_is_by_analogy": true}], "energy_above_that_mixture_meV_per_atom": -21}, "structure": {"cell": {"a": 8.773, "c": 9.513}, "sites": [["Y", "6h", 0.1933, 0.3866, 0.25], ["Ru", "2a", 0, 0, 0], ["Ru", "6g", 0.5, 0, 0], ["Al", "2b", 0, 0, 0.25], ["Al", "4f", "1/3", "2/3", 0.0082], ["Al", "6h", 0.5611, 0.1222, 0.25], ["Al", "12k", 0.1624, 0.3248, 0.5766]], "relaxed_in": "r²SCAN", "before_relaxation": {"source": "a calculated one from the Materials Cloud three-dimensional crystals database, as copied in the data set Massive Atomic Diversity", "space_group": "P6_3/mmc", "cell": {"a": 8.728, "c": 9.497}, "sites": [["Y", "6h", 0.1927, 0.3854, 0.25], ["Ru", "2a", 0, 0, 0], ["Ru", "6g", 0.5, 0, 0], ["Al", "2b", 0, 0, 0.25], ["Al", "4f", "1/3", "2/3", 0.0161], ["Al", "6h", 0.5609, 0.1218, 0.25], ["Al", "12k", 0.1626, 0.3252, 0.5764]]}}, "notes_on_the_results": {"notes": ["The relaxed crystal is itself among the listed phases, one built by analogy with a form of Tb₃Ru₄Al₁₂.", "DFT often gives a metal weak moments that the real one lacks, so this one's may not be real."]}, "run_times": {"relaxation_and_ground_state": ["The learned potential PET-MAD, first guess at the structure, which DFT may not use (38 atoms): 18 s on 4 vCPUs (AMD EPYC).", "r²SCAN single point, 13 runs: from 7 s (38 atoms, 4×4×4 k-mesh, light settings) to 87 s (76 atoms, 32 k-points, spin-polarised, light settings) on 16 vCPUs, summing to 7.8 min.", "r²SCAN relaxation, 2 runs (38 atoms, 100 k-points): 18 s (4 steps) and 37 s (spin-polarised, 5 steps) on 16 vCPUs (AMD EPYC).", "r²SCAN single point with band energies (38 atoms, 6×6×6 k-mesh, bands at 58 k-points, spin-polarised): 56 s on 16 vCPUs (AMD EPYC).", "Together these used 2.6 vCPU-hours."]}}